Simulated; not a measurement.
{"formula": "PbUTe2O8", "space_group": "P2_1/c", "property": "refractive index and optical absorption", "method": {"name": "r²SCAN+rVV10 by independent particles, moved to HSE06's gap, without excitons, local fields, phonons or spin–orbit coupling", "program": "dft", "known_error": "In our tests on 54 crystals with direct gaps over 1.2 eV, it missed the refractive index measured below the gap by 3% on average, while Abbe numbers were about a quarter too high, and absorption near the edge was often only half the measured."}, "notes": ["The onsets share the error of HSE06's gap. In our three tests on gaps that end in an empty f level, HSE06 without spin–orbit coupling lay 0 to 1.1 eV above the measured optical gap.", "Coordinates of k are in the reciprocal axes of the conventional cell.", "The remaining notes are on the crystal's structure and ground state.", "Where empty 5f levels set the gap, that in r²SCAN+rVV10 can be far narrower than a hybrid functional's, and we haven't tested it against measurement.", "With spin–orbit coupling a gap in r²SCAN+rVV10 is usually too narrow, so it needn't be nearer the real one than the gap without."], "caution": "Some of these results are doubtful; see the notes after them.", "values": {"refractive_index_at_long_wavelengths": 2.17, "electronic_permittivity": 4.69, "refractive_index_at_589_nm": 2.24, "refractive_index_at_589_nm_by_polarisation": {"at 19° from c": 2.16, "along b": 2.26, "at 24° from a": 2.29}, "birefringence_at_long_wavelengths": 0.114, "birefringence_at_589_nm": 0.127, "abbe_number": 20, "onset_of_direct_absorption_at_1_per_μm_eV": 3.63, "onset_above_band_gap_eV": 0.18, "onset_of_direct_absorption_at_10_per_μm_eV": 3.88, "direct_absorption_at_589_nm_per_μm": 0, "efficiency_of_an_ideal_solar_cell_0.5_μm_thick_by_direct_absorption_percent": 0.8}, "structure": {"cell": {"a": 7.707, "b": 7.021, "c": 13.679, "beta": 94.07}, "sites": [["Pb", "4e", 0.0635, 0.1342, 0.3219], ["U", "4e", 0.4503, 0.6531, 0.6911], ["Te", "4e", 0.1479, 0.6854, 0.4529], ["Te", "4e", 0.3143, 0.1621, 0.574], ["O", "4e", 0.0227, 0.1754, 0.9557], ["O", "4e", 0.1112, 0.1506, 0.6407], ["O", "4e", 0.2103, 0.5497, 0.9655], ["O", "4e", 0.2302, 0.6697, 0.7383], ["O", "4e", 0.3345, 0.6103, 0.5421], ["O", "4e", 0.3286, 0.1435, 0.8513], ["O", "4e", 0.4294, 0.169, 0.1799], ["O", "4e", 0.4348, 0.5308, 0.1501]], "relaxed_in": "r²SCAN+rVV10", "starting_structure": "a measured one from the Crystallography Open Database"}, "ground_state": {"method": "r²SCAN+rVV10", "program": "dft", "energy_above_hull_meV_per_atom": 0, "magnetic_order": "none"}, "notes_on_the_results": {"notes": ["Every transition is moved up by 1.35 eV, which makes the least direct gap 3.51 eV, as in HSE06. The band gap in HSE06 is 3.45 eV, and without phonons nothing is absorbed between the two.", "The transition across r²SCAN+rVV10's least direct gap, at a point near k = (0.5, 0.31, −0.08), is forbidden or nearly so: its Kane energy 2|p|²/m is under 0.01 eV. The first transition at that point whose mean Kane energy is 1 eV or more lies 2.16 eV higher.", "Some polarisation reaches 1 per μm at 3.61 eV, and at 3.80 eV all of them do, a spread of 0.19 eV. The first polarisation lies along b and the last at 43° from c, 90° apart.", "Up to 11 eV, the mean ε₂, smoothed by 0.1 eV, has peaks of 2.3 at 4.3 eV, 3.4 at 5.3 eV, 5.3 at 6.4 eV and 5.6 at 8.0 eV.", "Local fields, which are strong in a molecule or a molecular ion, would lower the index most along its bonds, and can halve the birefringence. With an empty 5f shell, the real absorption can begin far under HSE06's gap. UO₃'s begins about 1 eV under it (Wei et al., Chem. Sci. 16, 6744, 2025), and uranyl salts absorb from 2.5 eV (Skrodzki et al., Sci. Rep. 8, 11629, 2018), though our HSE06 gives UO₂F₂ a gap of 5.0 eV. If p, d or f levels of Pb, uranium and Te form a band edge, spin–orbit coupling mixes them, which can brighten a weak or forbidden transition, though not one that parity forbids, and can shrink the spread between polarisations. r²SCAN+rVV10 misplaces the f levels of uranium, so the transitions from or to them are unreliable.", "Spin–orbit coupling, which is left out, narrows the least direct gap by 0.17 eV, and may move the onsets by as much.", "The remaining notes are on the crystal's structure and ground state.", "The ground state's band edges weren't searched for again with spin–orbit coupling, so its gap with that may be too wide."]}, "run_times": {"this_property": ["HSE06 single point with band energies (48 atoms, 18 k-points, bands at 8 k-points): 11 min on 32 vCPUs (Intel Xeon).", "r²SCAN+rVV10 single point with independent-particle optics (48 atoms, 24 k-points, 417 bands, k·p interpolation between the k-points): 81 s on 16 vCPUs (AMD EPYC).", "r²SCAN+rVV10 single point with independent-particle optics (48 atoms, 24 k-points, 1 k-point for the optics, 118 empty bands): 52 s on 16 vCPUs (AMD EPYC).", "Together these used 6.6 vCPU-hours."]}}